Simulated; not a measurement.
{"fragment": "Co(CO)4", "formula": "CoC4O4", "covered_by": "CH3*, 6 in the cell, or 5.4 a nm²", "face": "CoSi₂(111)", "about": "Part of a network of reactions for the thermal atomic layer deposition of CoSi2 on itself. The slab was cut from the crystal at rev-vdW-DF2's lattice (a = 5.349 Å), and is 10.7 Å thick, with its lowest 50% of atoms held and Si outermost. In rev-vdW-DF2 it had the lowest surface energy of 18 endings of 9 low-index faces that aren't polar, each in its smallest cell, at chemical potentials midway between those of the film's equilibria with its two neighbouring solids. In rev-vdW-DF2's tests of this slab with Cl, CO and an adatom, a finer k-mesh than the energies' moved an energy of adsorption by up to 0.02 eV (1.6%), a wider cell (where the site was the same) by 0.01 eV (1.2%), and more held layers by 0.09 eV (7.5%), where the percentages are of those energies' mean size.", "method": "Plane-wave PAW DFT in our DFT code. rev-vdW-DF2 made the structures and vibrations, from starts that learned potentials proposed, and r²SCAN+rVV10, optB88-vdW and RPBE are single points on those structures. optB88-vdW is close kin to rev-vdW-DF2, so their agreement shows little. RPBE has no dispersion, so it binds large fragments too weakly, to the slab and to each other. A star marks what is adsorbed. Energies are electronic, with no zero-point energy unless they say so. PET-MAD ran with D3 dispersion. The slab is Co36Si72, with its lowest 54 atoms held, in a cell of 1.12 nm² by 30 Å, with a dipole correction. Its k-mesh is 2×2 shifted for structures and 3×3 shifted for energies, which are extrapolated from a Gaussian smearing of 0.2 eV. Each energy had a search for lower electronic states. rev-vdW-DF2's also tested for a magnet, and the other methods have spin only where it found one. In a bond or a structure the slab's atoms are marked (s) and the layer's (l), and z is from the slab's highest atom under the layer alone. Atoms count as bonded within 1.22 times the sum of their covalent radii plus 0.1 Å, and hollows of different stacking aren't told apart. Wavenumbers are with the slab held still, so by the reduced mass the stretch of a bond to one of its atoms is too low, by up to about half where that atom is much the lighter. The layer is held still too, so the stretch of a heavy atom's bond to one of its light atoms can be several times too low. The layer's copies are spectators, and whatever the equation names is added to them. Every structure has that same count, which stay whole on the slab but are arranged anew, and its energy is taken against the layer alone, as its own search arranged it, which needn't be the lowest way. What is added can squeeze the spectators into the rest of a small cell, which can cost more than on a wide face at this coverage. Only a metal atom that is added, bare or in a complex, may bond to spectators, and not if one of its ligands is their like. Any other bond to one counts as another species, and so as another step. Whether such a layer would form, or last at a process's temperature, isn't tested here.", "the_layer_alone_in_rev-vdW-DF2": {"copies_by_their_bonds": {"C to 1 Si": 6}, "it_rebuilds_the_face": "It moves atoms of the slab by up to about 0.9 Å."}, "known_errors": ["Against 9 binding energies of H, O and small molecules on Ru, Rh and Ir, derived from measurements, the mean absolute error was 0.33 eV (29% of the mean size) in rev-vdW-DF2, 0.49 (43%) in r²SCAN+rVV10, 0.33 (29%) in optB88-vdW and 0.29 (25%) in RPBE. In rev-vdW-DF2, all of them were too strong. RPBE's error is mostly that of NH₃ and two alkanes, which it binds too weakly or not at all. In rev-vdW-DF2, 7 differences between them of over 0.2 eV (0.61 on average) were 25% off, and 100% had the right sign. So rev-vdW-DF2 missed our pass mark (0.2 eV and 25%, with differences under 50% off and 85% right in sign). Trends between faces are barely tested. No measured case had a halogen, a precursor or a large ligand, or was on Mo or a compound.", "In all 26 whole reactions that were checked against tabulated enthalpies (of metal halides, carbonyls and RuO₄), all four methods put the way from the gaseous precursor to the film too far uphill, by a mean 1.6 to 1.9 eV a molecule (47% to 57% of the mean size). Their spread doesn't show this error, and how it's shared among the steps is unknown.", "That check is of clean faces. Among spectators only two values were checked, water's binding among O on Ru and CO's barrier to burning among O on Rh (with 0.44 of a layer, against the measured 0.5), and the mean absolute error was 0.18 eV (20% of the mean size) in rev-vdW-DF2, 0.33 (37%) in r²SCAN+rVV10, 0.18 (21%) in optB88-vdW and 0.27 (30%) in RPBE. These are too few for a pass.", "A lower arrangement may exist. A fragment that is no step's reactant has seldom had such a start.", "Of 161 random states and tops on covered faces, a search twice as long from another seed found one lower by over 0.1 eV for 29 (18%), by 1.12 eV at most, and only a higher one for 25. It found one for 1 of the 2 that had none.", "In 14 random cases with no spin in the narrower cells, VASP's r²SCAN+rVV10 gave the saddles' heights over their two ends within 0.008 eV of this program's on average (1.0% of their mean size), and 0.04 eV at worst."], "search": "The learned potential PET-MAD relaxed 112 starts, and then 96 changes to the lowest. The starts brought the free molecule down onto the layer or into a hole in it, or took its poses from the clean face, so a lower form may lie behind a barrier. Some were set aside, as it broke up (2 starts). Another learned potential relaxed the lowest again. DFT relaxed 6 of the proposed structures.", "reaction": "Co(CO)4(g) → Co(CO)4*", "its_energy_eV": {"covered": {"rev-vdW-DF2": -1.97, "r²SCAN+rVV10": -1.96, "optB88-vdW": -2.06, "RPBE": -0.22, "range": "1.84 eV, 119% of their mean size (0.10 eV without RPBE)", "signs": "agree"}, "clean": {"rev-vdW-DF2": -1.89, "r²SCAN+rVV10": -2.08, "optB88-vdW": -1.81, "RPBE": -0.58}}, "rise_from_the_clean_face_eV": {"rev-vdW-DF2": -0.08, "r²SCAN+rVV10": 0.11, "optB88-vdW": -0.25, "RPBE": 0.36, "range": "0.61 eV, 305% of their mean size (0.36 eV without RPBE)", "signs": "differ"}, "entrance": "PET-MAD pressed the molecule through the layer onto the slab and lifted it off in several ways, and DFT relaxed only the highest point of the lowest one or two, with the height of its centre held and springs that keep its bonds from stretching far, which can raise it. A point whose layer then moved by over 0.8 Å is passed over, so the easiest way in may be lower. It lay 3.8 Å from the slab, and at -0.60 eV against the free molecule in rev-vdW-DF2. So no clear barrier over the gas was seen, but the potential may hide one further in. The layer moved by up to 0.3 Å in that relaxation, so a point further in may lie higher.", "in_rev-vdW-DF2": {"bonded": "Co to 1 Co and 1 Si; C to 1 Co and 1 Si; O to 1 Si", "bonded_on_the_clean_face": "Co to 1 Co and 1 Si; C to 1 Co and 1 Si; O to 1 Si", "bonds_to_the_slab_Å": {"Co1–Si(s)": [2.49], "Co1–Co(s)": [2.7], "C2–Co(s)": [1.8], "C2–Si(s)": [2.16], "O3–Si(s)": [1.85]}, "own_bonds_Å": {"Co1–C2": 1.87, "C2–O3": 1.29, "Co1–C4": 1.77, "C4–O5": 1.15, "Co1–C6": 1.78, "C6–O7": 1.15, "Co1–C8": 1.79, "C8–O9": 1.16}, "bader_charge_e": -1.0, "bader_charges_e": {"Co1": 0.53, "C2": 0.3, "O3": -1.27, "C4": 0.98, "O5": -1.11, "C6": 0.93, "O7": -1.12, "C8": 0.91, "O9": -1.14}, "work_function_eV": {"the_layer_alone": 4.23, "with_it": 4.61}, "to_the_nearest_spectators_Å": ["C6–H(l) 2.50", "O3–H(l) 2.57", "C6–H(l) 2.66"], "structure_Å": "Co1 0.00 0.00 2.27; C2 -0.66 1.53 1.42; O3 -0.75 2.78 1.74; C4 -1.08 0.42 3.61; O5 -1.70 0.74 4.53; C6 1.49 0.48 3.11; O7 2.31 0.72 3.89; C8 -0.13 -1.77 2.47; O9 -0.27 -2.89 2.74; Co(s) -0.91 0.73 -0.17; Si(s) 1.11 -0.41 0.07; Si(s) -0.85 3.08 -0.08; H(l) 3.42 -0.65 1.98; H(l) 0.52 4.98 2.13; H(l) 1.95 2.97 2.31"}, "doubts": ["Some of these results are doubtful; see the notes after them."], "notes_on_the_results": {"doubts": ["Co(CO)4*, with the layer, moves an atom of the slab by about 0.89 Å, so it doesn't simply lie on the face as that was cut."]}, "run_times": ["a search for a fragment's layers with the learned potential PET-MAD (168 atoms): 4,833 s on 16 vCPUs (AMD EPYC).", "anneals by molecular dynamics, and relaxations with a learned potential, and not DFT (132 atoms): 98 s on one shared H100.", "relaxations with a learned potential, and not DFT, 2 runs (132 to 141 atoms): 2 to 3 s each on one shared H100.", "rev-vdW-DF2 relaxation of a slab in our DFT code, 11 runs (132 to 141 atoms): 60 to 656 s each on 16 vCPUs (AMD EPYC, Intel Xeon).", "rev-vdW-DF2 single point on a slab in our DFT code, with a search for lower electronic states, 6 runs (132 to 141 atoms): 29 to 1,141 s each on 16 vCPUs (AMD EPYC, Intel Xeon).", "a search for a fragment's poses with the learned potential PET-MAD (117 atoms): 2,709 s on 16 vCPUs (AMD EPYC).", "a search for a fragment's poses among spectators with the learned potential PET-MAD (141 atoms): 4,995 s on 16 vCPUs (Intel Xeon).", "r²SCAN+rVV10 single point on a slab in our DFT code, with a search for lower electronic states, 3 runs (132 to 141 atoms): 175 to 236 s each on 16 vCPUs (AMD EPYC).", "optB88-vdW single point on a slab in our DFT code, with a search for lower electronic states, 3 runs (132 to 141 atoms): 66 to 193 s each on 16 vCPUs (AMD EPYC, Intel Xeon).", "RPBE single point on a slab in our DFT code, with a search for lower electronic states, 3 runs (132 to 141 atoms): 91 to 124 s each on 16 vCPUs (Intel Xeon).", "rev-vdW-DF2 force constants of an adsorbate by finite differences in our DFT code, 2 runs (141 atoms): 603 to 1,541 s each on 16 vCPUs (AMD EPYC, Intel Xeon).", "rev-vdW-DF2 relaxation with a molecule's height held in our DFT code, with the learned potential PET-MAD choosing the steps, 2 runs (141 atoms): 685 to 809 s each on 16 vCPUs (AMD EPYC, Intel Xeon).", "rev-vdW-DF2 single point on a slab in our DFT code, with a search for lower electronic states (141 atoms): 325 s on 32 vCPUs (AMD EPYC).", "r²SCAN+rVV10 single point on a slab in our DFT code, with a search for lower electronic states (141 atoms): 717 s on 32 vCPUs (Intel Xeon).", "optB88-vdW single point on a slab in our DFT code, with a search for lower electronic states (141 atoms): 282 s on 32 vCPUs (AMD EPYC).", "RPBE single point on a slab in our DFT code, with a search for lower electronic states (141 atoms): 340 s on 32 vCPUs (Intel Xeon)."]}